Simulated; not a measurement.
{"formula": "GdOBr", "space_group": "P4/nmm", "property": "vacancy", "of": {"defect": "O vacancy", "charge": 0}, "method": {"name": "r²SCAN+rVV10 supercell, relaxed in a fixed cell", "program": "dft", "known_error": "In 25 pure metals the vacancy's energy was 0.3 eV from the measured one on average and up to 1.1 eV off, and O's in twelve oxides 0.8 eV and up to 1.9; no alloy or metallic compound was checked, and of magnetic compounds only two oxides, whose O vacancies were 0.3 and 0.9 eV too high."}, "notes": ["It is in an antiferromagnetic supercell of 60 atoms that repeats every 11.9 Å.", "In the compound the chemical potential of O is at most its element's, and wherever it is lower, the vacancy costs less by as much.", "Only the neutral defect was calculated, though in a crystal with a gap a charged one may cost less.", "The remaining notes are on the crystal's structure and ground state.", "The gap in r²SCAN+rVV10 is typically 20 to 30% too narrow, by our tests.", "r²SCAN+rVV10 can choose the wrong magnetic order, or give one to a crystal that really has none."], "values": {"formation_energy_with_its_atom_put_in_its_element_eV": 6.78, "the_same_with_no_atom_moved_eV": 6.86, "element_as": "O₂ molecules", "change_of_net_moment_muB": 0.0}, "structure": {"origin_choice": 2, "cell": {"a": 3.883, "c": 8.094}, "sites": [["Gd", "2c", 0.25, 0.25, 0.1434], ["O", "2a", 0.75, 0.25, 0], ["Br", "2c", 0.25, 0.25, 0.6596]], "relaxed_in": "r²SCAN+rVV10", "starting_structure": "a calculated one from the Materials Project"}, "ground_state": {"method": "r²SCAN+rVV10", "program": "dft", "energy_above_hull_meV_per_atom": 0, "magnetic_order": "antiferromagnetic"}, "notes_on_the_results": {"notes": ["Relaxing moves the nearest atoms: 4 Gd by 0.02 Å outwards.", "The crystal's gap in r²SCAN+rVV10 is 4.21 eV, and the vacancy leaves 2.0 electrons in it, about 3.0 eV above the valence band.", "A learned potential (PET-OMat) gave DFT its first guess, and found no other low minimum by pushing the atoms around this vacancy."]}, "run_times": {"this_property": ["The learned potential PET-OMat, relaxations of a supercell with a vacancy (59 atoms, 1 defect position): 30 s on 16 vCPUs (AMD EPYC).", "r²SCAN+rVV10 relaxation in a fixed cell, 2 runs (2×2×2 k-mesh, spin-polarised): 52 s (60 atoms, 4 steps) and 81 s (59 atoms, 7 steps) on 16 vCPUs (AMD EPYC).", "r²SCAN+rVV10 single point, 2 runs (6 atoms, spin-polarised): 17 s (80 k-points) and 25 s (160 k-points) on 4 vCPUs (AMD EPYC).", "r²SCAN+rVV10 single point, 2 runs (59 atoms, spin-polarised): 44 s (2×2×2 k-mesh) and 71 s (16 k-points) on 16 vCPUs (AMD EPYC).", "Together these used 77 vCPU-minutes.", "Its runs, timed or not, include those on the perfect crystal, but not any shared ones behind its element's energy."]}}